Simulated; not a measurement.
{"formula": "LiPb2SbTe4", "space_group": "P2/m", "property": "Bader charges", "method": {"name": "r²SCAN+rVV10, with Bader's analysis of the density", "program": "our DFT code", "known_error": "In our tests on over 100 crystals, our DFT code's and VASP's mean charges of an element differed by 0.01 e in the median, and by about 0.3 e at most, in perchlorates, where our DFT code's match a calculation with all the electrons."}, "notes": ["Sites are numbered by element in the order of the structure's list, and are given only where an element's atoms differ by 0.05 e or more.", "A Bader charge is not an oxidation state: in a salt it's usually smaller, and in an alloy it also counts how the atoms share the space.", "Our own script averages the atoms' charges, and gives any maximum of the density on a bond between two like atoms of a non-metal or metalloid to those atoms.", "The values leave out spin–orbit coupling.", "The remaining notes are on the crystal's structure and ground state.", "Without spin–orbit coupling, the gap in r²SCAN+rVV10 of a compound of Pb, Bi or Po can be far wider than the real one, as it is in PbTe and Bi₂Te₃."], "structure": {"cell": {"a": 7.647, "b": 4.448, "c": 7.692, "beta": 109}, "sites": [["Li", "1a", 0, 0, 0], ["Pb", "1f", 0, 0.5, 0.5], ["Pb", "1g", 0.5, 0, 0.5], ["Sb", "1e", 0.5, 0.5, 0], ["Te", "2m", 0.2506, 0, 0.7707], ["Te", "2n", 0.2414, 0.5, 0.2309]], "relaxed_in": "r²SCAN+rVV10", "starting_structure": "a calculated one from the Alexandria database"}, "values": {"mean_charges_e": {"Li": 0.9, "Pb": 0.74, "Sb": 0.66, "Te": -0.76}, "charges_of_unlike_sites_e": {"Pb1": 0.71, "Pb2": 0.76, "Te1": -0.68, "Te2": -0.84}, "mean_basin_volumes_Å3": {"Li": 4.3, "Pb": 27.3, "Sb": 25.6, "Te": 40.8}}, "ground_state": {"method": "r²SCAN+rVV10", "program": "our DFT code", "energy_above_hull_meV_per_atom": 34, "magnetic_order": "none"}, "notes_on_the_results": {"notes": ["The remaining notes are on the crystal's structure and ground state.", "Spin–orbit coupling takes the ground state's density of states at the Fermi level from 0.00 to 0.03 per eV per atom."]}, "run_times": {"this_property": ["Our DFT code, r²SCAN+rVV10 single point with Bader charges (8 atoms, 144 k-points): 44 s on 4 vCPUs (Intel Xeon)."]}}